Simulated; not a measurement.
{"formula": "Li2Co3O6", "space_group": "Cc", "property": "band gap", "method": {"name": "HSE06, without phonons or spin–orbit coupling", "program": "dft", "known_error": "In our tests on 44 magnetic insulators of 3d metals, HSE06 missed the measured gap, mostly an edge of absorption, by 0.7 eV on average, and was usually too wide."}, "notes": ["Whether the gap is direct is judged in the zone of the magnetic cell, which is twice as large as the crystal's primitive cell and folds its bands.", "Excitations within a partly filled d shell can absorb light far below this gap.", "The remaining notes are on the crystal's structure and ground state.", "r²SCAN+U can choose the wrong magnetic order, or give one to a crystal that really has none."], "values": {"band_gap_eV": 2.67, "gap_type": "indirect, but nearly direct", "least_direct_gap_eV": 2.69, "sizes_of_the_largest_moments_within_atomic_spheres_μB": {"Co": 1.02}}, "structure": {"cell": {"a": 8.363, "b": 4.83, "c": 10.047, "beta": 106.26}, "sites": [["Li", "4a", 0, 0.0825, 0], ["Li", "4a", 0.167, 0.4109, 0.5031], ["Co", "4a", 0.0777, 0.418, 0.242], ["Co", "4a", 0.2486, 0.0826, 0.7497], ["Co", "4a", 0.4124, 0.4156, 0.2426], ["O", "4a", 0.0502, 0.2475, 0.6412], ["O", "4a", 0.1104, 0.0914, 0.3481], ["O", "4a", 0.2064, 0.2504, 0.1409], ["O", "4a", 0.2789, 0.4258, 0.8481], ["O", "4a", 0.3775, 0.2513, 0.6409], ["O", "4a", 0.4541, 0.0849, 0.349]], "relaxed_in": "r²SCAN+U (U = 2.3 eV on Co)", "starting_structure": "a calculated one from the Materials Project"}, "ground_state": {"method": "r²SCAN+U", "program": "dft", "energy_above_hull_meV_per_atom": 46, "band_gap_eV": 1.56, "magnetic_order": "antiferromagnetic"}, "notes_on_the_results": {"notes": ["The remaining notes are on the crystal's structure and ground state.", "Another structure of this formula, one built by analogy with a form of Li₂Ni₃O₆, in space group P-1, lies 14 meV per atom below the crystal."]}, "run_times": {"this_property": ["HSE06 single point with band energies (44 atoms, 30 k-points, bands at 8 k-points, spin-polarised): 8.6 min on 32 vCPUs (Intel Xeon)."]}}